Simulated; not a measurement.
{"formula": "YAgSb2", "space_group": "P4/nmm", "property": "Mössbauer parameters", "of": {"nucleus": "121Sb"}, "method": {"name": "r²SCAN", "program": "dft", "known_error": "In our tests its isomer shifts missed 16 measured ones by 0.5 mm/s on average, and its quadrupole couplings missed 83 measured ones of various elements, three of them Sb's, by 10% in the median."}, "notes": ["The parameters are for atoms at rest. The coupling is eQVzz, for a tabulated quadrupole moment Q of −543 mb (Stone, IAEA, INDC(NDS)-0833, 2021). A site's number counts its element's sites in the structure's order.", "The isomer shift is against InSb, from the density at the nucleus by a straight line that is fitted to measured shifts. In our tests that line put InSb itself at +0.47 mm/s, and not at zero. How well it ranks similar crystals hasn't been tested.", "Spin–orbit coupling is left out, which can move the gradients at and beside Sb. In our tests it moved some heavy elements' by next to nothing, and Bi's in Bi₂Se₃ by over half."], "structure": {"origin_choice": 2, "cell": {"a": 4.289, "c": 10.706}, "sites": [["Y", "2c", 0.25, 0.25, 0.2676], ["Ag", "2a", 0.75, 0.25, 0], ["Sb", "2b", 0.75, 0.25, 0.5], ["Sb", "2c", 0.25, 0.25, 0.8197]], "relaxed_in": "r²SCAN", "starting_structure": "a calculated one from the Materials Project"}, "values": {"sites": {"Sb1": {"isomer_shift_mm_per_s": -1.15, "quadrupole_coupling_mm_per_s": 16.33, "Vzz_1e21_V_per_m2": -37.2, "asymmetry": 0, "Vzz_axis": "along c"}, "Sb2": {"isomer_shift_mm_per_s": 1.01, "quadrupole_coupling_mm_per_s": -5.65, "Vzz_1e21_V_per_m2": 12.9, "asymmetry": 0, "Vzz_axis": "along c"}}, "mean_isomer_shift_mm_per_s": -0.07}, "ground_state": {"method": "r²SCAN", "program": "dft", "energy_above_hull_meV_per_atom": 0, "magnetic_order": "none"}, "notes_on_the_results": {"notes": ["By Löwdin's projections, Sb1's valence shell holds 1.66 s and 3.42 p electrons, of which the p orbital along the axis of Vzz holds 1.40 electrons, and the two across it 1.01 each on average; Sb2's valence shell holds 1.60 s and 3.99 p electrons, of which the p orbital along the axis of Vzz holds 1.29 electrons, and the two across it 1.35 each on average. These counts move charge from anions to cations, so they compare only between sites with like neighbours, and to about 0.03 electron. They can explain a change of tens of percent in a gradient, but no smaller one. In a few test crystals an s electron was worth about −19 mm/s of shift, and a p electron +1."]}, "run_times": {"this_property": ["r²SCAN single point with electric field gradients (8 atoms, 1,960 k-points): 6 s on 16 vCPUs (AMD EPYC).", "r²SCAN single point with electric field gradients (8 atoms, 968 k-points): 22 s on 4 vCPUs (AMD EPYC).", "r²SCAN single point (8 atoms, 432 k-points): 13 s on 4 vCPUs (AMD EPYC).", "Together these used 3.9 vCPU-minutes."]}}